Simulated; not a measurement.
{"formula": "Mg(NO3)2", "space_group": "Pa-3", "property": "relaxed structure and formation energy", "method": {"name": "r²SCAN", "program": "dft", "known_error": "On oxides and halides in our tests, it missed measured formation enthalpies by 0.07 eV per atom and volumes by 1% on average. Its competing phases and elements may have used any of our builds. Put on one zero, their energies agreed within 0.13 meV per atom in nine of ten, but about one magnetic run in fifty ended in another state."}, "notes": ["A learned potential took the relaxation's first steps, and DFT finished it. No distortion of lower symmetry was looked for, except any that an order of spins or orbitals brings, so the crystal may be unstable against one.", "The hull is built from a list of measured and predicted phases of these elements, in the same method. Most of those were relaxed by a learned potential and then loosely by DFT, which in a few left the potential's cell as it was.", "The formation energy is relative to hcp Mg, N₂ molecules and O₂ molecules.", "The relaxed crystal is itself among the listed phases, one from the Materials Project.", "The gap in r²SCAN is typically 20 to 30% too narrow, by our tests."], "structure": {"cell": {"a": 7.552}, "sites": [["Mg", "4a", 0, 0, 0], ["N", "8c", 0.3227, 0.3227, 0.3227], ["O", "24d", 0.0617, 0.705, 0.3243]], "relaxed_in": "r²SCAN", "before_relaxation": {"source": "a calculated one from the Materials Project", "space_group": "Pa-3", "cell": {"a": 7.539}, "sites": [["Mg", "4a", 0, 0, 0], ["N", "8c", 0.3227, 0.3227, 0.3227], ["O", "24d", 0.0603, 0.7046, 0.3234]]}}, "values": {"formation_energy_eV_per_atom": -0.942, "energy_above_hull_meV_per_atom": 0, "cohesive_energy_eV_per_atom": 4.09, "band_gap_eV": 4.42, "gap_is_direct": true, "least_direct_gap_eV": 4.42, "density_g_per_cm3": 2.29, "volume_Å3_per_atom": 11.96, "magnetic_order": "none", "dimensions_of_bonding": 3, "is_polar": false, "nearest_neighbours_Å": {"N–O": 1.25, "Mg–O": 2.09}, "neighbours": {"Mg": "6 O at 2.09 Å [MgO₆ octahedron, angles 81 to 99°]", "N": "3 O at 1.25 Å", "O": "1 N at 1.25 Å and 1 Mg at 2.09 Å"}, "lowest_mixture_of_other_formulas": [{"formula": "N2O4", "space_group": "Im-3", "share_of_atoms": 0.667, "formation_energy_eV_per_atom": -0.176, "structure_is_from": "the Materials Project"}, {"formula": "MgO", "space_group": "Fm-3m", "share_of_atoms": 0.222, "formation_energy_eV_per_atom": -2.973, "structure_is_from": "the Materials Project"}, {"formula": "O2", "space_group": "C2/m", "share_of_atoms": 0.111, "formation_energy_eV_per_atom": -0.028, "structure_is_from": "the Materials Project"}], "energy_above_that_mixture_meV_per_atom": -160}, "measured": ["Measured: density 2.3 g/cm³ (cubic, approximate).", "Measured: density 2.3 g/cm³ (cubic, 298 K).", "Measured: formation enthalpy -188.77 kcal/mol, or -0.90954 eV/atom (298 K).", "Measured: formation enthalpy -0.9093 eV/atom (298 K).", "Measured: formation enthalpy -188.97 kcal/mol (298 K)."], "notes_on_the_results": {"notes": ["Through its 6 O, Mg shares corners with 6 N. Through its 3 O, N shares corners with 3 Mg.", "An estimate puts this formula's other structure higher. It rests on a stored DFT result in the DFT code's r²SCAN+rVV10, shifted by a fit to the scale of the DFT code's r²SCAN. Only the shift depends on a structure that a learned potential relaxed. The nearest is in space group Pca2_1, and is estimated to lie about 5 meV per atom higher.", "No moments survive from a start with parallel spins.", "The band gap is direct, at X."]}, "run_times": {"relaxation_and_ground_state": ["The learned potential PET-MAD, first guess at the structure, which DFT may not use (36 atoms): 12 s on 4 vCPUs (Intel Xeon).", "r²SCAN single point (36 atoms, 3×3×3 k-mesh, spin-polarised): 11 s on 4 vCPUs (AMD EPYC).", "r²SCAN single point (36 atoms, 5×5×5 k-mesh): 8 s on 16 vCPUs (AMD EPYC).", "r²SCAN relaxation (36 atoms, 3×3×3 k-mesh, 6 steps): 7 s on 16 vCPUs (AMD EPYC).", "r²SCAN single point with band energies, 2 runs (36 atoms, 3×3×3 k-mesh): 7 s (bands at 19 k-points) and 8 s (bands at 17 k-points) on 16 vCPUs (AMD EPYC).", "Together these used 9.5 vCPU-minutes."]}}